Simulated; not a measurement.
{"material": "P-3m1 Mg(OH)₂(0001) on P4₂/mnm IrO₂(101)", "what": "A dielectric film's permittivity, and the inverse capacitance of its ideal interface, calculated in r²SCAN+rVV10", "check_against_measurements": "The interface capacitance from this method failed its check against measurements, so it is only an ideal, abrupt interface's and shouldn't be taken for a real device's. On six measured capacitors it did worse than guessing, being about 60 m²/F too low for two of amorphous Al₂O₃, for which sapphire stood in, and from 7 too low to 9 too high for the others. The permittivities were far better than guessing, but also missed the bars that were set beforehand: the static one through a few crystals with soft modes, and the electronic one narrowly.", "cell": {"method": "Both lattices are from r²SCAN+rVV10 in VASP, and the electrode is strained to fit the film. This is the pair's smallest fit, whose faces needn't be those that would grow. The learned potential PET-MAD, with D3's dispersion, relaxed 32 placings and chose the endings and how the two lie. r²SCAN+rVV10 in our DFT code then relaxed the stack to 0.01 eV/Å, within any symmetry that it nearly had, and with the electrode's last 3 Å held where that potential left it. The DFT runs have no spin. It wasn't searched for unstable modes, and nothing tests whether the two would react.", "film": {"bulk_lattice_lengths_A": [3.12, 3.12, 4.574], "atoms": 150, "thickness_between_outer_atoms_A": 22.4, "plane_at_the_interface_before_relaxing": "6 H"}, "electrode": {"bulk_lattice_lengths_A": [4.47, 4.47, 3.159], "atoms": 48, "thickness_between_outer_atoms_A": 9.0, "plane_at_the_interface_before_relaxing": "4 O", "strain_in_the_plane": "+4.7% and −1.3%"}, "shortest_distance_across": "1.76 Å, from the electrode's O to the film's H"}, "definitions": "The permittivity is along the film's normal. For a film of thickness t, 1/C per area is t/(ε ε₀) plus this one interface's inverse capacitance, and a capacitor's other interface adds its own. t counts from where the film would begin if all its atoms had the density of its middle, and each Å by which that plane is moved into the film adds 11.29/ε m²/F. A negative value only means that the film acts thinner than t. The added oxide thickness is the same quantity in Å of SiO₂. The electrode's imperfect screening is included. A small part of that, the Fermi level's rise within its bands, was worked out from its levels outside the program. Here t counts from 1.09 Å above the electrode's highest atom. Our DFT code's own output counts t from the input's dielectric_boundary, midway between the two sides, and lacks that small part, so it prints another value.", "with_relaxed_ions": {"method": "r²SCAN+rVV10, on 5×3 k-points with 0.15 eV of Gaussian smearing. A charged sheet over the film draws in 3×10¹² electrons per cm², and the values come from a straight line through the potential's change in the film. The ions relax in its field, at 0 K, with the film free along its normal and in shear but clamped in its plane. Constant forces cancel those that the first relaxation left.", "program": "Our DFT code (PAW, 500 eV)", "known_error": "The permittivity was a median of 4% from measurements at room temperature, on 39 crystals, but four of the five measured above 30 came out 18 to 110% too high. The inverse capacitance failed its check, and in trials on about 40 stacks a thicker film, a tighter relaxation or an electrode's finer k-mesh moved it by up to 0.8 m²/F, but for one that then fell into another structure.", "warnings": ["Some of these results are doubtful; see the notes after them."], "errors_from_the_lines_bend_and_any_leak_alone": {"permittivity": 0.01, "inverse_capacitance_m2_per_F": 0.09}, "static_permittivity": 4.2, "inverse_interface_capacitance_m2_per_F": -13.5, "added_oxide_thickness_A": -4.7, "notes_on_the_results": {"warnings": ["Relaxing the ions changes the inverse capacitance by 16 m²/F. So large a step can come from a soft shift of the whole film, which depends on this cell's own bonding."]}}, "with_frozen_ions": {"method": "r²SCAN+rVV10, on 5×3 k-points with 0.15 eV of Gaussian smearing. A charged sheet over the film draws in 3×10¹² electrons per cm², and the values come from a straight line through the potential's change in the film. The ions are frozen.", "program": "Our DFT code (PAW, 500 eV)", "known_error": "The permittivity was 5% too high on average, against 36 measured crystals. This inverse capacitance wasn't compared with measurements. A k-mesh twice as fine moved it by up to 0.3 m²/F on ten electrodes. VASP repeated it within 0.5 on five of the six stacks that had a value in both codes.", "errors_from_the_lines_bend_and_any_leak_alone": {"permittivity": 0.001, "inverse_capacitance_m2_per_F": 0.03}, "electronic_permittivity": 2.56, "inverse_interface_capacitance_m2_per_F": 2.0, "added_oxide_thickness_A": 0.7}, "bulk_crystal": {"method": "The dielectric response of the film's bulk crystal in r²SCAN+rVV10, along the film's normal, at 0 K and in a fixed cell", "program": "our DFT code", "known_error": "Against measurements, the electronic value was 5% too high on average (41 crystals). The static one was a median of 5% off (43), but up to 60% too high where a mode is soft, and over three times too high in rutile.", "pressure_at_this_lattice_GPa": 1.1, "static_permittivity": 4.1, "electronic_permittivity": 2.56}, "structure": {"about": "As relaxed above. The first 150 atoms are the film's.", "cell_in_the_plane_A": [[0.0, 5.404], [-9.359, 0.0]], "symbols": "H O Mg O H H O Mg O H H O Mg O H H O Mg O H H O Mg O H H O Mg O H H O Mg O H H O Mg O H H O Mg O H H O Mg O H H O Mg O H H O Mg O H H O Mg O H H O Mg O H H O Mg O H H O Mg O H H O Mg O H H O Mg O H H O Mg O H H O Mg O H H O Mg O H H O Mg O H H O Mg O H H O Mg O H H O Mg O H H O Mg O H H O Mg O H H O Mg O H H O Mg O H H O Mg O H O O Ir Ir O O O O Ir Ir O O O O Ir Ir O O O O Ir Ir O O O O Ir Ir O O O O Ir Ir O O O O Ir Ir O O O O Ir Ir O O", "positions_A": "-4.72 2.01 38.82; -4.68 2.03 37.87; -6.23 6.54 36.79; -6.23 2.95 35.79; -6.23 3.12 34.84; -4.83 1.95 34.21; -4.69 2.03 33.26; -6.23 1.14 32.15; -6.23 2.96 31.17; -6.23 3.15 30.23; -4.85 1.94 29.59; -4.69 2.03 28.64; -6.23 1.14 27.53; -6.23 2.96 26.56; -6.23 3.16 25.62; -4.85 1.94 24.97; -4.69 2.03 24.03; -6.22 1.14 22.91; -6.23 2.96 21.95; -6.24 3.18 21.01; -4.90 2.01 20.33; -4.72 2.07 19.38; -6.23 6.54 18.27; -6.25 2.96 17.21; -6.76 2.92 16.39; -6.23 4.81 38.82; -6.23 4.76 37.87; -7.79 3.84 36.86; -7.80 5.63 35.79; -7.94 5.55 34.84; -6.23 4.93 34.21; -6.23 4.76 33.26; -7.79 3.84 32.25; -7.80 5.63 31.17; -7.97 5.54 30.23; -6.22 4.95 29.59; -6.23 4.77 28.64; -7.79 3.84 27.64; -7.81 5.63 26.56; -7.97 5.53 25.62; -6.21 4.96 24.97; -6.22 4.77 24.03; -7.79 3.84 23.04; -7.81 5.63 21.95; -7.98 5.50 21.01; -6.17 4.94 20.36; -6.22 4.75 19.42; -7.77 3.84 18.49; -7.85 5.61 17.37; -8.24 5.21 16.59; -1.55 2.10 38.82; -1.55 2.05 37.87; -3.11 6.54 36.86; -3.12 2.93 35.79; -3.26 2.85 34.84; -1.55 2.23 34.21; -1.55 2.06 33.26; -3.11 1.14 32.25; -3.12 2.93 31.17; -3.29 2.84 30.23; -1.55 2.25 29.59; -1.55 2.07 28.64; -3.11 1.14 27.64; -3.13 2.93 26.56; -3.30 2.84 25.62; -1.56 2.26 24.97; -1.55 2.07 24.03; -3.11 1.14 23.02; -3.13 2.93 21.94; -3.31 2.87 21.00; -1.60 2.24 20.36; -1.55 2.04 19.42; -3.12 1.16 18.36; -3.10 2.96 17.39; -3.16 2.78 16.45; -3.05 4.71 38.82; -3.09 4.73 37.87; -4.67 3.84 36.86; -4.66 5.63 35.79; -4.51 5.55 34.84; -2.94 4.65 34.21; -3.09 4.73 33.26; -4.67 3.84 32.25; -4.65 5.63 31.17; -4.48 5.54 30.23; -2.92 4.64 29.59; -3.09 4.73 28.64; -4.67 3.84 27.64; -4.65 5.63 26.56; -4.47 5.54 25.62; -2.92 4.64 24.97; -3.09 4.73 24.03; -4.66 3.84 23.02; -4.65 5.63 21.94; -4.46 5.58 21.00; -2.87 4.71 20.33; -3.05 4.77 19.38; -4.65 3.86 18.36; -4.67 5.66 17.39; -4.61 5.48 16.45; -7.73 2.01 38.82; -7.77 2.03 37.87; -9.35 6.54 36.86; -9.33 2.93 35.79; -9.19 2.85 34.84; -7.62 1.95 34.21; -7.77 2.03 33.26; 0.01 1.14 32.25; 0.03 2.93 31.17; 0.20 2.83 30.23; -7.60 1.94 29.59; -7.76 2.03 28.64; 0.01 1.14 27.64; 0.03 2.93 26.56; 0.20 2.83 25.62; -7.60 1.93 24.98; -7.76 2.03 24.04; 0.01 1.14 23.04; 0.03 2.93 21.95; -9.15 2.80 21.01; -7.54 1.89 20.37; -7.75 2.01 19.44; -9.36 6.54 18.49; -9.29 2.91 17.37; -8.89 2.51 16.59; -9.40 4.71 38.82; -9.36 4.73 37.87; -1.55 3.84 36.79; -1.55 5.65 35.79; -1.55 5.82 34.84; -9.51 4.65 34.21; -9.37 4.73 33.26; -1.55 3.84 32.15; -1.55 5.66 31.17; -1.55 5.85 30.23; -9.53 4.64 29.59; -9.37 4.73 28.64; -1.55 3.84 27.53; -1.55 5.67 26.56; -1.54 5.86 25.62; -9.54 4.63 24.98; -9.37 4.73 24.04; -1.55 3.84 22.91; -1.54 5.67 21.95; -1.53 5.88 21.01; -0.23 4.59 20.37; -0.02 4.71 19.44; -1.54 3.83 18.27; -1.52 5.66 17.21; -1.01 5.63 16.39; -1.82 3.91 6.00; -1.27 1.21 6.00; -0.49 2.75 6.76; -2.60 0.05 6.76; -3.61 1.72 7.48; -4.16 4.43 7.48; -1.84 0.37 8.53; -1.25 3.08 8.53; -0.35 4.70 9.25; -2.74 2.00 9.25; -3.58 3.63 10.01; -4.20 0.93 10.01; -1.87 2.23 11.05; -1.23 4.93 11.04; -0.40 1.17 11.80; -2.70 3.88 11.80; -3.54 0.13 12.50; -4.23 2.84 12.50; -1.84 4.14 13.59; -1.25 1.44 13.60; -0.29 3.11 14.28; -2.80 0.37 14.29; -3.62 1.93 14.98; -4.15 4.63 14.98; -6.50 3.91 6.00; -5.95 1.21 6.00; -5.17 2.75 6.76; -7.28 0.05 6.76; -8.29 1.72 7.48; -8.84 4.43 7.48; -6.52 0.37 8.53; -5.93 3.08 8.53; -5.03 4.70 9.25; -7.42 2.00 9.25; -8.25 3.64 10.01; -8.88 0.93 10.01; -6.54 2.23 11.04; -5.91 4.93 11.05; -5.08 1.17 11.80; -7.37 3.88 11.80; -8.22 0.13 12.49; -8.91 2.83 12.49; -6.52 4.14 13.60; -5.93 1.44 13.59; -4.97 3.08 14.29; -7.48 0.40 14.28; -8.27 1.98 14.98; -8.86 4.69 14.98"}, "run_times": ["structure search with the learned potential PET-MAD and D3 (198 atoms): 600 s on 16 vCPUs (AMD EPYC).", "r²SCAN+rVV10 relaxation of the stack in our DFT code (198 atoms): 932 s on 16 vCPUs (AMD EPYC).", "r²SCAN+rVV10 gating of the stack with frozen ions in our DFT code (198 atoms): 736 s on 16 vCPUs (Intel Xeon).", "r²SCAN+rVV10 gating of the stack with relaxed ions in our DFT code (198 atoms): 698 s on 32 vCPUs (AMD EPYC).", "r²SCAN+rVV10 dielectric response of the bulk crystal in our DFT code (5 atoms): 28 s on 16 vCPUs (AMD EPYC)."]}